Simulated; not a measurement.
{"formula": "La2AgSnSe5", "space_group": "Cmc2_1", "property": "plasma frequency and Fermi velocity", "method": {"name": "r²SCAN+rVV10", "program": "The DFT code and BoltzTraP2 26.3.1", "known_error": "In our tests on 28 metals, its plasma frequencies missed the measured ones by 13% in the median and were mostly too high, most of all in the magnets Fe and FeSn, at 1.7 and 2.6 times the measured."}, "notes": ["BoltzTraP2 interpolated the bands from 1512 irreducible k-points. The sums over the Fermi surface are at 300 K, without spin–orbit coupling. The plasma frequency is Drude's, unscreened. All electrons are taken to have one mean free path λ, which isn't calculated. Correlations that make electrons heavier are left out."], "structure": {"cell": {"a": 4.169, "b": 17.696, "c": 12.481}, "sites": [["Ag", "4a", 0, 0.0053, 0], ["La", "4a", 0, 0.3772, 0.1763], ["La", "4a", 0, 0.3868, 0.7944], ["Sn", "4a", 0, 0.3076, 0.4776], ["Se", "4a", 0, 0.0028, 0.2024], ["Se", "4a", 0, 0.1475, 0.4816], ["Se", "4a", 0, 0.2001, 0.1411], ["Se", "4a", 0, 0.2131, 0.8183], ["Se", "4a", 0, 0.4511, 0.4026]], "relaxed_in": "r²SCAN+rVV10", "starting_structure": "a calculated one from the Alexandria database"}, "values": {"plasma_frequency_eV": 2.0, "rms_fermi_velocity_1e5_m_per_s": 3.35, "resistivity_times_mean_free_path_1e-16_ohm_m2": 44.4, "lowest_plasma_frequency_eV": 1.85, "highest_plasma_frequency_eV": 2.26, "resistivity_times_mean_free_path_along_best_axis_1e-16_ohm_m2": 35.6, "resistivity_times_mean_free_path_along_worst_axis_1e-16_ohm_m2": 53.4}, "ground_state": {"method": "r²SCAN+rVV10", "program": "dft", "energy_above_hull_meV_per_atom": 97, "magnetic_order": "none"}, "notes_on_the_results": {"notes": ["The plasma frequency is 2.26 eV along c, 1.87 along a and 1.85 along b, with a root mean square of 2.00. On their own k-mesh, these sums have 0.35 states per eV and atom at the Fermi level.", "The resistivity times λ is 35.6 × 10⁻¹⁶ Ω m² along c, 48.0 along a and 53.4 along b, with a harmonic mean of 44.4."]}, "run_times": {"this_property": ["r²SCAN+rVV10 single point with band energies, 10 runs (18 atoms, 120 k-points): from 37 s (bands at 48 k-points) to 11 min (bands at 756 k-points) on 16 vCPUs (Intel Xeon), summing to 35 min.", "BoltzTraP2, band interpolation and Boltzmann transport, 5 runs (18 atoms, 4 bands): from 2 s (48 irreducible k-points) to 12 s (1,512 irreducible k-points) on 4 vCPUs (AMD EPYC), summing to 21 s.", "Together these used 9.4 vCPU-hours."]}}